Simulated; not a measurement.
{"material": "amorphous SiO₂/largely crystalline HfO₂ with an oxide layer of 75% Ga and 25% Ti", "family": "dipole layers between amorphous silica and largely crystalline hafnia", "design": {"dopant": "Ga", "codopant": "Ti", "share": 25}, "added_cations_1e14_per_cm2": {"Ga": 5.44, "Ti": 1.81}, "method": "Learned potentials made this structure. NEP89 quenched the two films, and PET-MAD relaxed them, and then, with every mass set to 25 u, melted the middle of the stack at 5000 K, held it at 3200 K for 4.5 ps, cooled it to 1400 K in 9 ps and then to 100 K, and relaxed it. r²SCAN at 500 eV (PAW, Γ point, dipole correction) then relaxed it for up to 12 steps, towards 0.12 eV/Å. Atoms tagged 0 stayed where the potentials put them, and those tagged 2 moved as one body. The undoped stacks' and crystalline oxides' values were calculated beforehand in the DFT code, with the same PAW files. A threshold shift is the vacuum step of a blank, which is the same stack with a layer of HfO₂, less this stack's.", "check_against_measurements": "This method missed its check: for six elements, differences between mean shifts were 0.32 V off, where 0.25 was allowed and predicting no change gives 0.44. That supports a large change's direction, and not its size. The other quantities are unchecked. No measured shift was compared for Ga. Measured with Ti alone, in other stacks: about +0.25 V for 1 nm of its oxide (Maeng et al., Applied Physics Letters 96, 082905, 2010).", "limits": "There is no silicon channel, gate metal or fixed charge, and the layer was put at the interface by hand. The potentials have no explicit long-range electrostatics. PET-MAD's energies favour large dipoles more than r²SCAN's do, so it probably exaggerates differences between layers. The slab's free faces can set its gap. The melt's height is fixed by an assumed volume for each oxide, which the added thickness mostly repeats.", "note": "This is one small glass. Its step scatters from glass to glass by 0.6 to 1.2 V, depending on the layer, so only the mean of many is a prediction. A state's shares are as the DFT code divides it among the atoms, and another division would give other shares.", "zero_of_the_shifts": "The blank only adds HfO₂ to HfO₂, which should shift nothing, yet its vacuum step lies 0.26 ± 0.05 V from that of the stack with no layer, for an unknown cause. So the zero of these shifts is unsure by about that much, and those from the blank were mostly more negative than the measured ones.", "threshold_shift_of_all_cells_V": {"mean": 0.077, "standard_error": 0.066, "cells": 128, "mean_from_the_stack_with_no_layer": 0.342}, "r2SCAN": {"vacuum_step_hafnia_less_silica_eV": -1.336, "slab_gap_eV": 3.084, "highest_filled_state_shares": {"Si": 0.0, "O": 0.96, "Hf": 0.04, "Ga": 0.0, "Ti": 0.0}, "lowest_empty_state_shares": {"Si": 0.01, "O": 0.23, "Hf": 0.01, "Ga": 0.02, "Ti": 0.74}, "threshold_shift_V": -0.576, "largest_force_left_eV_per_angstrom": 0.104, "dopants": {"Ga": {"effective_coordination_number": 4.61, "oxygen_bond_angstrom": 1.897, "share_of_its_oxygens_on_Si": 0.33, "share_of_its_oxygens_on_Hf": 0.48}, "Ti": {"effective_coordination_number": 4.58, "oxygen_bond_angstrom": 1.867, "share_of_its_oxygens_on_Si": 0.25, "share_of_its_oxygens_on_Hf": 0.12}}, "Si_O_Si_bridges": 44, "oxygens_on_one_Si": 9, "O_O_bonds": 0}, "structure_from_the_learned_potentials": {"cell_angstrom": [10.5, 10.5, 29.0], "elements": "Si Si O O O O Si Si O Si Si Si O O Si O O O O O Si Si Si O Si Si O O Si Si O Si O O O O O Si Si O O O O O O O O O O O Si O Si O O O Si O O O Si O O O O O O O O Si Si O O O O O O O O Hf Hf O Hf Hf O O Hf O O Hf Hf O O O Hf O O O O O O O Hf O O Hf Hf Hf Hf O O Hf Hf O O O Hf Hf O O O O O O Hf O O Hf Hf O O O O Hf O O Hf O O O Hf O Hf O O O Ga Ga O Ga O O Ga O O O O Ga Ti O O O Ga Ti O", "tags": "010100010111011111010101011000001110111100011011101101011010000110011010122222112222222112211212121211111112222112212221112122121212211111221111111111111111111111111", "positions_angstrom": [[0.085, 1.847, 6.564], [1.036, 8.148, 9.576], [5.733, 1.923, 9.226], [1.228, 2.507, 11.751], [9.48, 2.924, 5.932], [9.494, 8.159, 6.504], [8.336, 3.964, 6.559], [1.365, 8.62, 12.421], [6.788, 7.422, 6.274], [2.728, 3.137, 11.541], [6.938, 1.831, 10.348], [7.445, 9.473, 11.783], [6.843, 3.628, 5.985], [4.325, 6.98, 12.882], [5.196, 7.271, 11.539], [2.625, 4.744, 11.697], [5.837, 5.794, 11.202], [0.261, 9.022, 13.53], [8.656, 5.58, 6.455], [9.24, 9.366, 15.741], [0.212, 9.227, 6.855], [10.308, 3.319, 11.958], [4.4, 2.756, 8.831], [9.192, 2.745, 13.009], [8.275, 7.118, 6.936], [8.778, 7.194, 10.003], [1.19, 9.092, 10.89], [4.267, 8.167, 5.492], [3.259, 9.254, 6.243], [3.869, 7.798, 8.611], [1.657, 8.867, 6.131], [5.261, 3.991, 6.246], [7.586, 3.652, 14.94], [8.302, 5.761, 10.569], [1.392, 7.024, 12.321], [4.216, 2.88, 5.621], [8.407, 8.584, 10.785], [8.79, 2.253, 14.568], [7.203, 4.961, 11.444], [3.51, 3.008, 10.142], [1.594, 2.156, 6.015], [10.28, 0.24, 6.368], [2.362, 7.375, 9.039], [4.606, 7.806, 10.089], [6.184, 8.484, 12.016], [8.092, 7.309, 8.556], [8.333, 1.564, 9.568], [3.563, 2.39, 12.726], [6.98, 3.349, 11.096], [3.715, 9.208, 7.813], [7.74, 5.288, 14.557], [8.269, 9.665, 13.171], [5.203, 6.975, 6.171], [7.742, 5.285, 12.95], [8.313, 3.641, 8.14], [10.043, 0.884, 14.345], [9.508, 9.82, 14.223], [0.012, 2.103, 8.165], [10.382, 7.05, 9.848], [4.516, 6.73, 7.611], [3.172, 1.799, 6.292], [5.078, 5.465, 5.546], [3.427, 1.845, 7.903], [0.197, 4.746, 12.637], [9.806, 3.468, 10.412], [3.462, 0.288, 5.735], [4.916, 3.97, 7.858], [7.607, 1.183, 14.862], [6.882, 0.459, 11.279], [9.313, 2.744, 9.033], [1.623, 5.508, 12.723], [0.502, 9.185, 8.473], [2.992, 4.292, 17.838], [4.355, 4.264, 21.695], [1.879, 2.509, 23.453], [4.688, 6.014, 23.506], [9.938, 2.507, 23.507], [1.879, 6.012, 23.453], [5.564, 7.709, 17.91], [9.681, 5.905, 17.35], [3.245, 9.511, 21.98], [7.128, 9.513, 23.451], [5.833, 7.76, 23.081], [0.581, 4.256, 23.082], [4.355, 0.762, 21.696], [1.828, 7.762, 21.494], [0.58, 7.758, 23.081], [8.22, 9.46, 19.721], [3.311, 0.78, 17.962], [0.584, 0.757, 23.082], [8.496, 9.51, 21.979], [8.251, 2.543, 19.8], [5.748, 5.93, 19.681], [9.608, 0.759, 21.695], [4.206, 2.596, 18.16], [7.078, 7.758, 21.494], [0.977, 6.174, 16.282], [1.879, 9.509, 23.453], [2.936, 9.563, 19.83], [7.129, 6.013, 23.454], [4.543, 4.007, 14.521], [3.039, 7.71, 18.157], [7.016, 4.312, 19.373], [0.377, 4.157, 17.691], [8.356, 4.31, 17.825], [1.439, 7.96, 19.425], [1.547, 4.368, 19.376], [3.244, 6.014, 21.98], [5.83, 0.76, 23.082], [4.687, 9.51, 23.506], [7.126, 2.509, 23.451], [4.377, 9.41, 18.245], [9.533, 9.495, 17.75], [9.938, 6.008, 23.504], [1.828, 4.261, 21.496], [0.746, 8.426, 17.435], [8.494, 2.507, 21.981], [8.495, 6.008, 21.979], [4.685, 2.514, 23.508], [4.852, 0.536, 14.44], [2.976, 2.578, 19.815], [0.473, 6.195, 19.177], [9.605, 4.256, 21.696], [5.949, 0.048, 17.417], [3.245, 2.513, 21.979], [7.078, 0.76, 21.495], [0.463, 2.496, 19.577], [5.83, 4.262, 23.083], [9.569, 2.58, 18.078], [7.075, 4.262, 21.497], [6.248, 5.791, 15.084], [1.828, 0.763, 21.495], [9.606, 7.759, 21.692], [7.055, 7.672, 19.368], [0.356, 9.709, 19.496], [3.008, 5.878, 19.869], [7.004, 0.65, 19.326], [5.683, 9.566, 19.714], [4.356, 7.762, 21.693], [9.938, 9.508, 23.506], [1.663, 0.809, 19.318], [5.592, 4.403, 17.657], [4.335, 6.05, 18.267], [8.459, 0.811, 17.881], [2.303, 0.785, 14.79], [8.902, 5.905, 15.452], [6.155, 0.804, 15.787], [2.154, 4.79, 15.995], [2.353, 5.423, 14.153], [0.822, 1.583, 15.675], [0.548, 0.972, 17.439], [5.066, 2.315, 16.213], [5.912, 4.012, 15.847], [9.752, 2.709, 15.846], [3.65, 6.138, 16.129], [5.784, 2.385, 19.297], [2.782, 9.231, 12.898], [4.32, 5.895, 14.335], [3.709, 2.306, 14.517], [2.179, 3.007, 15.517], [8.599, 7.641, 17.916], [3.335, 8.901, 15.899], [2.142, 7.598, 16.455], [3.391, 9.918, 14.424], [8.209, 5.971, 19.883]]}, "structure_after_r2SCAN": {"cell_angstrom": [10.5, 10.5, 29.0], "elements": "Si Si O O O O Si Si O Si Si Si O O Si O O O O O Si Si Si O Si Si O O Si Si O Si O O O O O Si Si O O O O O O O O O O O Si O Si O O O Si O O O Si O O O O O O O O Si Si O O O O O O O O Hf Hf O Hf Hf O O Hf O O Hf Hf O O O Hf O O O O O O O Hf O O Hf Hf Hf Hf O O Hf Hf O O O Hf Hf O O O O O O Hf O O Hf Hf O O O O Hf O O Hf O O O Hf O Hf O O O Ga Ga O Ga O O Ga O O O O Ga Ti O O O Ga Ti O", "tags": "010100010111011111010101011000001110111100011011101101011010000110011010122222112222222112211212121211111112222112212221112122121212211111221111111111111111111111111", "positions_angstrom": [[0.085, 1.847, 6.564], [1.034, 8.143, 9.556], [5.733, 1.923, 9.226], [1.251, 2.536, 11.715], [9.48, 2.924, 5.932], [9.494, 8.159, 6.504], [8.336, 3.964, 6.559], [1.424, 8.65, 12.344], [6.788, 7.422, 6.274], [2.739, 3.167, 11.484], [6.938, 1.828, 10.335], [7.493, 9.47, 11.71], [6.843, 3.628, 5.985], [4.367, 7.02, 12.822], [5.24, 7.286, 11.483], [2.636, 4.775, 11.59], [5.849, 5.8, 11.141], [0.372, 9.024, 13.504], [8.656, 5.58, 6.455], [9.286, 9.418, 15.603], [0.212, 9.227, 6.855], [10.349, 3.372, 11.881], [4.4, 2.756, 8.831], [9.221, 2.779, 12.884], [8.275, 7.118, 6.936], [8.809, 7.169, 9.973], [1.152, 9.126, 10.839], [4.267, 8.167, 5.492], [3.259, 9.254, 6.243], [3.869, 7.798, 8.611], [1.657, 8.867, 6.131], [5.261, 3.991, 6.246], [7.69, 3.68, 14.824], [8.318, 5.73, 10.495], [1.465, 7.058, 12.24], [4.216, 2.88, 5.621], [8.456, 8.569, 10.735], [8.872, 2.292, 14.43], [7.211, 4.958, 11.373], [3.499, 3.035, 10.097], [1.594, 2.156, 6.015], [10.28, 0.24, 6.368], [2.362, 7.375, 9.039], [4.631, 7.838, 10.063], [6.249, 8.47, 11.979], [8.092, 7.309, 8.556], [8.35, 1.571, 9.588], [3.622, 2.41, 12.618], [6.977, 3.346, 11.073], [3.715, 9.208, 7.813], [7.815, 5.322, 14.446], [8.365, 9.686, 13.056], [5.203, 6.975, 6.171], [7.786, 5.316, 12.85], [8.313, 3.641, 8.14], [10.142, 0.915, 14.176], [9.593, 9.857, 14.097], [0.012, 2.103, 8.165], [10.409, 7.017, 9.822], [4.516, 6.73, 7.611], [3.172, 1.799, 6.292], [5.078, 5.465, 5.546], [3.427, 1.845, 7.903], [0.233, 4.792, 12.572], [9.848, 3.521, 10.349], [3.462, 0.288, 5.735], [4.916, 3.97, 7.858], [7.705, 1.212, 14.69], [6.888, 0.44, 11.236], [9.313, 2.744, 9.033], [1.667, 5.54, 12.635], [0.502, 9.185, 8.473], [3.077, 4.288, 17.629], [4.469, 4.275, 21.466], [1.993, 2.52, 23.224], [4.802, 6.025, 23.278], [10.052, 2.518, 23.278], [1.993, 6.022, 23.224], [5.665, 7.714, 17.697], [9.767, 5.919, 17.195], [3.359, 9.522, 21.751], [7.242, 9.524, 23.222], [5.947, 7.771, 22.852], [0.695, 4.267, 22.853], [4.469, 0.773, 21.467], [1.942, 7.773, 21.265], [0.694, 7.768, 22.852], [8.331, 9.479, 19.499], [3.421, 0.784, 17.746], [0.698, 0.768, 22.853], [8.61, 9.521, 21.75], [8.359, 2.561, 19.586], [5.869, 5.946, 19.466], [9.722, 0.769, 21.466], [4.301, 2.599, 17.962], [7.192, 7.768, 21.265], [1.073, 6.184, 16.141], [1.993, 9.52, 23.224], [3.044, 9.572, 19.608], [7.243, 6.024, 23.225], [4.63, 4.01, 14.377], [3.136, 7.718, 17.958], [7.121, 4.315, 19.152], [0.465, 4.176, 17.51], [8.442, 4.308, 17.608], [1.542, 7.983, 19.219], [1.65, 4.378, 19.173], [3.358, 6.024, 21.751], [5.944, 0.771, 22.853], [4.801, 9.521, 23.277], [7.24, 2.52, 23.222], [4.481, 9.411, 18.032], [9.629, 9.524, 17.58], [10.052, 6.019, 23.275], [1.942, 4.271, 21.268], [0.856, 8.473, 17.228], [8.608, 2.518, 21.752], [8.609, 6.019, 21.75], [4.799, 2.525, 23.279], [4.969, 0.542, 14.228], [3.088, 2.587, 19.601], [0.588, 6.214, 18.99], [9.719, 4.267, 21.467], [6.059, 0.028, 17.207], [3.359, 2.524, 21.75], [7.192, 0.77, 21.266], [0.577, 2.496, 19.375], [5.944, 4.272, 22.854], [9.674, 2.588, 17.885], [7.189, 4.273, 21.268], [6.321, 5.796, 14.968], [1.942, 0.774, 21.266], [9.72, 7.77, 21.463], [7.157, 7.68, 19.141], [0.462, 9.723, 19.315], [3.125, 5.878, 19.65], [7.097, 0.656, 19.11], [5.786, 9.568, 19.502], [4.47, 7.773, 21.464], [10.052, 9.519, 23.277], [1.77, 0.815, 19.101], [5.673, 4.389, 17.476], [4.443, 6.061, 18.064], [8.548, 0.839, 17.676], [2.439, 0.772, 14.662], [8.984, 5.956, 15.31], [6.258, 0.792, 15.587], [2.228, 4.786, 15.843], [2.435, 5.421, 14.034], [0.926, 1.589, 15.486], [0.649, 0.975, 17.246], [5.165, 2.293, 16.026], [6.006, 3.999, 15.68], [9.866, 2.736, 15.678], [3.748, 6.156, 15.979], [5.887, 2.375, 19.079], [2.867, 9.264, 12.721], [4.411, 5.892, 14.22], [3.811, 2.297, 14.389], [2.272, 3.002, 15.359], [8.701, 7.665, 17.722], [3.455, 8.889, 15.707], [2.232, 7.612, 16.262], [3.527, 9.91, 14.243], [8.335, 5.973, 19.642]]}, "run_times": ["melt and quench of 2 cells with the learned potential PET-MAD, 64 runs (165 atoms): 2,139 to 5,651 s each on 4 vCPUs (AMD EPYC, Intel Xeon).", "r²SCAN relaxation, 128 runs (165 atoms): 107 to 778 s each on 16 vCPUs (AMD EPYC, Intel Xeon).", "HSE06 single point, 4 runs (165 atoms): 545 to 797 s each on 16 vCPUs (AMD EPYC)."]}